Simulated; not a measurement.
{"formula": "La8CoPt2", "space_group": "C2/m", "property": "plasma frequency and Fermi velocity", "method": {"name": "r²SCAN", "program": "The DFT code and BoltzTraP2 26.3.1", "known_error": "In our tests on 28 metals, its plasma frequencies missed the measured ones by 13% in the median and were mostly too high, most of all in the magnets Fe and FeSn, at 1.7 and 2.6 times the measured."}, "notes": ["BoltzTraP2 interpolated the bands from 3746 irreducible k-points. The sums over the Fermi surface are at 300 K, without spin–orbit coupling. The plasma frequency is Drude's, unscreened. All electrons are taken to have one mean free path λ, which isn't calculated. Correlations that make electrons heavier are left out.", "These are the figures of the magnetic order that is given, and can change much with that order.", "The remaining notes are on the crystal's structure and ground state.", "r²SCAN puts the magnetic metals Cr, Fe and Co too low in energy beside many of their compounds, so one that has been made can seem unstable, most of all where that element is among its competing phases."], "caution": "The crystal's structure or ground state is in some doubt; see the notes after the results.", "structure": {"cell": {"a": 19.282, "b": 3.966, "c": 9.25, "beta": 94.01}, "sites": [["La", "4i", 0.0946, 0, 0.5405], ["La", "4i", 0.1561, 0, 0.9763], ["La", "4i", 0.2784, 0, 0.6635], ["La", "4i", 0.4912, 0, 0.8094], ["Co", "2a", 0, 0, 0], ["Pt", "4i", 0.3315, 0, 0.2636]], "relaxed_in": "r²SCAN", "starting_structure": "a calculated one from the Alexandria database"}, "values": {"plasma_frequency_eV": 2.1, "rms_fermi_velocity_1e5_m_per_s": 2.55, "resistivity_times_mean_free_path_1e-16_ohm_m2": 30.5, "lowest_plasma_frequency_eV": 1.86, "highest_plasma_frequency_eV": 2.34, "resistivity_times_mean_free_path_along_best_axis_1e-16_ohm_m2": 25.3, "resistivity_times_mean_free_path_along_worst_axis_1e-16_ohm_m2": 37.5, "spin_polarisation_of_current_percent": 17}, "ground_state": {"method": "r²SCAN", "program": "dft", "energy_above_hull_meV_per_atom": 50, "magnetic_order": "ferrimagnetic"}, "notes_on_the_results": {"notes": ["The plasma frequency is 2.34 eV along b, 2.07 at 7° from a and 1.86 at 7° from the normal to the ab plane, with a root mean square of 2.10.", "The resistivity times λ is 25.3 × 10⁻¹⁶ Ω m² along b, 30.9 at 11° from a and 37.5 at 11° from the normal to the ab plane, with a harmonic mean of 30.5.", "The mean plasma frequency is 1.61 eV for the majority spin and 1.35 eV for the minority spin, which add in squares. In these sums the two spins have 0.48 and 0.35 states per eV and atom, with root-mean-square velocities of 2.57 and 2.53 × 10⁵ m/s. With one relaxation time, the current's spin polarisation is 17%, in favour of the majority spin.", "The remaining notes are on the crystal's structure and ground state.", "DFT often gives a metal weak moments that the real one lacks, so this one's may not be real."]}, "run_times": {"this_property": ["r²SCAN single point with band energies, 16 runs (11 atoms, 270 k-points, spin-polarised): from 92 s (bands at 176 k-points) to 3.4 min (bands at 624 k-points) on 16 vCPUs (AMD EPYC), summing to 36 min.", "BoltzTraP2, band interpolation and Boltzmann transport, 4 runs (11 atoms): from 4 s (16 bands, 69 irreducible k-points) to 10 s (19 bands, 1,278 irreducible k-points) on 4 vCPUs (AMD EPYC), summing to 24 s.", "BoltzTraP2, band interpolation and Boltzmann transport (11 atoms, 19 bands, 3,746 irreducible k-points): 56 s on 32 vCPUs (AMD EPYC).", "Together these used 10 vCPU-hours."]}}